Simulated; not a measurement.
{"formula": "Ba2TeSe5", "space_group": "Cm", "property": "Seebeck coefficient against doping and temperature", "of": {"carriers": "electrons"}, "method": {"name": "Boltzmann equation at a constant relaxation time, on HSE06's bands with spin–orbit coupling, as our own script fitted them to its levels and r²SCAN's", "program": "The DFT code and BoltzTraP2 26.3.1", "known_error": "In our tests on 16 doped crystals with gaps under 1 eV in r²SCAN, it missed 66 measured coefficients by 20 μV/K in the median, and nine in ten by under 70."}, "notes": ["BoltzTraP2 interpolated the bands from 722 k-points that symmetry leaves distinct, and misses further points near the edges by about 2 meV.", "Each mass is that of one parabolic band with as many electrons and the same conductivity or Seebeck coefficient. Those are of the electrons alone, and count the undoped crystal's own among them.", "The values without an axis are for grains of all orientations side by side. In so low a symmetry the axes are the conductivity's principal ones, which are found anew at each doping and temperature.", "While one sign of carrier conducts, the coefficient depends on how the relaxation time changes with energy, and not on its length. The second set of values has scattering in proportion to the density of states, which in doped crystals missed measurements by more, nearly always falling short, and sometimes had the wrong sign.", "Doping only moves the Fermi level in the static crystal's bands, which is crude at 10²¹ per cm³. Phonon drag and polarons are left out, and whether the crystal can be so doped or so heated isn't calculated.", "The remaining notes are on the crystal's structure and ground state.", "Without spin–orbit coupling, a narrow gap in r²SCAN+rVV10 of a compound of Sb, Te, Hg or Tl can be too wide as well as too narrow."], "caution": "Some of these results are doubtful; see the notes after them.", "structure": {"cell": {"a": 11.495, "b": 7.514, "c": 7.654, "beta": 131.79}, "sites": [["Ba", "2a", 0, 0, 0], ["Ba", "2a", 0.5001, 0, 0.4848], ["Te", "2a", 0.1786, 0, 0.7179], ["Se", "2a", 0.6748, 0, 0.2388], ["Se", "4b", 0.2477, 0.257, 0.9993], ["Se", "4b", 0.2557, 0.2514, 0.5007]], "relaxed_in": "r²SCAN+rVV10", "starting_structure": "a calculated one from the Alexandria database"}, "values": {"net_doping_per_cm3": [1e+18, 1e+19, 1e+20, 1e+21], "seebeck_coefficient_microvolt_per_K": {"300 K": [-384, -194, -73, -52], "600 K": [-492, -300, -148, -88], "900 K": [-558, -388, -221, -115]}, "seebeck_coefficient_with_scattering_by_density_of_states_microvolt_per_K": {"300 K": [-338, -146, -25, -15], "600 K": [-416, -221, -61, -21], "900 K": [-467, -278, -104, -35]}, "seebeck_coefficient_by_axis_microvolt_per_K": {"best conducting": {"300 K": [-374, -184, -65, -53], "600 K": [-478, -285, -138, -90], "900 K": [-543, -374, -210, -118]}, "second": {"300 K": [-402, -210, -82, -52], "600 K": [-514, -320, -161, -87], "900 K": [-578, -407, -234, -114]}, "third": {"300 K": [-386, -196, -69, -42], "600 K": [-488, -294, -136, -64], "900 K": [-545, -369, -196, -81]}}, "conductivity_over_relaxation_time_1e18_per_ohm_m_s": {"300 K": [0.1, 1.1, 9.6, 78], "600 K": [0.1, 0.99, 9.3, 76], "900 K": [0.096, 0.92, 8.7, 74]}, "conductivity_over_relaxation_time_by_axis_1e18_per_ohm_m_s": {"best conducting": {"300 K": [0.19, 1.9, 15, 120], "600 K": [0.17, 1.7, 14, 110], "900 K": [0.15, 1.4, 13, 110]}, "second": {"300 K": [0.11, 1.1, 13, 110], "600 K": [0.12, 1.2, 13, 110], "900 K": [0.13, 1.2, 12, 100]}, "third": {"300 K": [0.013, 0.13, 1.2, 7.8], "600 K": [0.013, 0.13, 1.2, 7.2], "900 K": [0.012, 0.11, 1.0, 6.6]}}, "undoped_seebeck_coefficient_microvolt_per_K": {"600 K": -76, "900 K": -123}, "undoped_seebeck_coefficient_with_scattering_by_density_of_states_microvolt_per_K": {"600 K": -573, "900 K": -426}, "undoped_seebeck_coefficient_by_axis_microvolt_per_K": {"best conducting": {"600 K": -64, "900 K": -105}, "second": {"600 K": -68, "900 K": -139}, "third": {"600 K": -397, "900 K": -206}}, "undoped_conductivity_over_relaxation_time_1e18_per_ohm_m_s": {"600 K": 0.00048, "900 K": 0.024}, "undoped_conductivity_over_relaxation_time_by_axis_1e18_per_ohm_m_s": {"best conducting": {"600 K": 0.00082, "900 K": 0.038}, "second": {"600 K": 0.00057, "900 K": 0.031}, "third": {"600 K": 4.8e-05, "900 K": 0.0026}}, "undoped_carriers_of_each_sign_per_cm3": {"600 K": 2700000000000000.0, "900 K": 1.6e+17}, "fermi_level_above_the_conduction_band_bottom_eV": {"300 K": [-0.05, 0.02, 0.16, 0.43], "600 K": [-0.16, -0.03, 0.14, 0.42], "900 K": [-0.3, -0.12, 0.09, 0.4]}, "conductivity_mass_in_electron_masses": {"300 K": [0.27, 0.27, 0.29, 0.36], "600 K": [0.28, 0.28, 0.3, 0.37], "900 K": [0.3, 0.31, 0.32, 0.38]}, "seebeck_mass_in_electron_masses": {"300 K": [0.43, 0.42, 0.54, 1.8], "600 K": [0.5, 0.51, 0.65, 1.6], "900 K": [0.67, 0.68, 0.82, 1.4]}, "highest_power_factor_over_relaxation_time_1e10_W_per_m_K2_s": {"300 K": 21, "600 K": 59, "900 K": 97}, "doping_at_that_power_factor_per_cm3": {"300 K": 1e+21, "600 K": 1e+21, "900 K": 1e+21}, "seebeck_coefficient_at_that_power_factor_microvolt_per_K": {"300 K": -53, "600 K": -88, "900 K": -115}, "with_a_coefficient_of_at_least_100_microvolt_per_K": {"highest_power_factor_over_relaxation_time_1e10_W_per_m_K2_s": {"300 K": 4.6, "600 K": 54}, "doping_at_that_power_factor_per_cm3": {"300 K": 4e+19, "600 K": 7e+20}, "seebeck_coefficient_at_that_power_factor_microvolt_per_K": {"300 K": -100, "600 K": -100}}, "gap_of_these_bands_eV": 0.99}, "ground_state": {"method": "r²SCAN+rVV10", "program": "dft", "energy_above_hull_meV_per_atom": 30, "magnetic_order": "none"}, "notes_on_the_results": {"notes": ["The bands are r²SCAN's, corrected by a fit to HSE06's own levels at 49 k-points. Near the edges the fit misses a point that is left out of it by about 8 meV, on average.", "The bands have a gap of 0.99 eV, against a gap of 0.62 eV in r²SCAN with spin–orbit coupling. HSE06 was made self-consistent on a thin k-mesh, which can widen a narrow gap by about 0.05 eV.", "Within 0.3 eV of their bottom, the conduction bands have minima at the zone-boundary point k = (1, 0, 0) (one valley). Here k is in the reciprocal axes of the conventional cell. Valleys with a barrier of under 15 meV between them count as one.", "The undoped crystal's own electrons and holes change the coefficient by 10 μV/K or more up to 10¹⁸ per cm³ at 900 K, and the second set's often at heavier doping and lower temperature too. Those values hang on the gap, and on giving electrons and holes the same relaxation time.", "The undoped values hang on the gap, and the coefficient above all on the assumption that electrons and holes have the same relaxation time. At 600 K they hold only for a perfect crystal, since a real one's defects can outnumber so few carriers. At 300 K the gap is too wide for the sums to give them.", "The highest power factor is sought among the dopings of 10¹⁷ to 10²¹ per cm³ that give the coefficient the carriers' own sign, and leave the Fermi level within 0.5 eV of the gap. At 600 and 900 K it is still rising at one of those limits. At 300 and 600 K its coefficient is under 100 μV/K in size, so the carriers' own conduction of heat would leave a poor thermoelectric."]}, "run_times": {"this_property": ["r²SCAN single point, 2 runs (8 atoms): 17 s (36 k-points) and 40 s (180 k-points) on 4 vCPUs (AMD EPYC).", "r²SCAN single point with band energies (8 atoms, 100 k-points, bands at 171 k-points): 21 s on 16 vCPUs (AMD EPYC).", "r²SCAN single point with band energies, 3 runs (8 atoms, 100 k-points): from 17 s (bands at 6 k-points) to 27 s (bands at 28 k-points) on 4 vCPUs (AMD EPYC), summing to 67 s.", "r²SCAN+SOC single point with band energies, 12 runs (8 atoms, 72 k-points): from 21 s (bands at 7 k-points) to 1.8 min (bands at 124 k-points) on 16 vCPUs, summing to 11 min.", "Gaussian-process model of a hybrid's correction to the bands, 4 runs: 4 s each on 4 vCPUs (AMD EPYC), summing to 16 s.", "HSE06+SOC single point with band energies, 3 runs (8 atoms, 16 k-points, light settings): from 85 s to 4.0 min (both of those: bands at 12 k-points) on 16 vCPUs, summing to 8.6 min.", "BoltzTraP2, band interpolation and Boltzmann transport (8 atoms, 12 bands, 722 irreducible k-points): 33 s on 4 vCPUs (AMD EPYC).", "BoltzTraP2, band interpolation and search for valleys (8 atoms, 12 bands, 722 irreducible k-points): 30 s on 4 vCPUs (AMD EPYC).", "Together these used 5.6 vCPU-hours."]}}